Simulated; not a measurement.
{"formula": "GeP", "space_group": "R3m", "property": "relaxed structure and formation energy", "method": {"name": "r²SCAN+rVV10", "program": "dft", "known_error": "On layered crystals in our tests, it missed measured formation enthalpies by 0.08 eV per atom and volumes by 1.9% on average. Its competing phases and elements may have used any of our builds. Put on one zero, their energies agreed within 0.13 meV per atom in nine of ten, but about one magnetic run in fifty ended in another state."}, "notes": ["A learned potential took the relaxation's first steps, and DFT finished it. No distortion of lower symmetry was looked for, except any that an order of spins or orbitals brings, so the crystal may be unstable against one.", "The hull is built from a list of measured and predicted phases of these elements, in the same method. Most of those were relaxed by a learned potential and then loosely by DFT, which in a few left the potential's cell as it was.", "A label such as Ge1 counts that element's sites, in the structure's order.", "The formation energy is relative to diamond Ge and black P (measured enthalpies usually start from red P or else from white P, which lies higher)."], "caution": "Some of these results are doubtful; see the notes after them.", "values": {"formation_energy_eV_per_atom": -0.013, "energy_above_hull_meV_per_atom": 8, "cohesive_energy_eV_per_atom": 3.82, "band_gap_eV": 0.0, "states_at_fermi_level_per_eV_per_atom": 0.012, "unenhanced_sommerfeld_coefficient_mJ_per_K2_per_mol_of_atoms": 0.03, "density_g_per_cm3": 3.92, "volume_Å3_per_atom": 21.92, "magnetic_order": "none", "dimensions_of_bonding": 2, "is_polar": true, "nearest_neighbours_Å": {"Ge–P": 2.34}, "neighbours": {"Ge1": "3 P at 2.34 Å and 1 Ge at 2.46 Å [GeP₃, with angles of 101°]", "Ge2": "3 P at 2.34 Å and 1 Ge at 2.46 Å [GeP₃, with angles of 101°]", "P1": "3 Ge at 2.34 Å", "P2": "3 Ge at 2.34 Å"}, "lowest_mixture_of_other_formulas": [{"formula": "GeP2", "space_group": "Pbam", "share_of_atoms": 0.75, "formation_energy_eV_per_atom": -0.011, "structure_is_by_analogy": true}, {"formula": "Ge", "share_of_atoms": 0.25}], "energy_above_that_mixture_meV_per_atom": -5}, "measured": ["Measured on GeP (C2/m): band gap 0.9 eV.", "Measured on GeP (tetragonal high-pressure phase (distorted NaCl), quenched, I4mm): density 4.9 g/cm³ (X-ray density).", "Measured on GeP (C2/m): formation enthalpy -21 kJ/mol (298.15 K).", "Measured on GeP (C2/m): formation enthalpy -0.109 eV/atom (298.15 K).", "Measured on GeP (C2/m): formation enthalpy -21 kJ/mol, or -0.109 eV/atom (298.15 K).", "Measured on GeP (C2/m): volume 20.75 Å³/atom (90 K, diffraction)."], "structure": {"cell": {"a": 3.618, "c": 23.206}, "sites": [["Ge", "3a", 0, 0, 0], ["Ge", "3a", 0, 0, 0.1061], ["P", "3a", 0, 0, 0.2881], ["P", "3a", 0, 0, 0.4847]], "relaxed_in": "r²SCAN+rVV10", "before_relaxation": {"source": "a calculated one from the Alexandria database", "space_group": "R3m", "cell": {"a": 3.652, "c": 25.354}, "sites": [["Ge", "3a", 0, 0, 0], ["Ge", "3a", 0, 0, 0.0985], ["P", "3a", 0, 0, 0.2913], ["P", "3a", 0, 0, 0.4739]]}}, "notes_on_the_results": {"notes": ["The states at the Fermi level are averaged over about 0.1 eV. The mesh of k-points doesn't resolve so few, so they and the Sommerfeld coefficient are only rough.", "Through its 3 P, each Ge shares corners with 6 Ge (Ge–P–Ge 101°).", "The strongest bonds, judged by their lengths, form layers, and the shortest contact between those is P–P at 3.80 Å.", "The crystal lies 8 meV per atom above another structure of this formula, a measured one (COD 1562070) in space group C2/m. That structure has a formation energy of −0.021 eV per atom and 21.2 Å³ per atom, and is listed with 12 atoms in its primitive cell. On its own mesh of k-points, that structure's gap is 0.8 eV in r²SCAN+rVV10 (a full calculation, which looks between those k-points, may find it up to 1 eV narrower, or closed).", "No moments survive from a start with parallel spins.", "Any gap is under 0.05 eV, as the valence and conduction bands touch or nearly do. They are at most 0.02 eV apart.", "Its bands, in r²SCAN+rVV10, touch or overlap only slightly, and that functional can close a real gap."]}, "run_times": {"relaxation_and_ground_state": ["The learned potential PET-MAD, first guess at the structure, which DFT may not use (4 atoms): 13 s on 4 vCPUs (AMD EPYC).", "r²SCAN+rVV10 single point, 3 runs (4 atoms): from 5 s (196 k-points, light settings) to 8 s (196 k-points, spin-polarised, light settings) on 4 vCPUs (AMD EPYC), summing to 19 s.", "r²SCAN+rVV10 relaxation, 2 runs (4 atoms): 15 s (242 k-points, 8 steps) and 17 s (400 k-points, 6 steps) on 4 vCPUs (AMD EPYC).", "r²SCAN+rVV10 relaxation (4 atoms, 2,700 k-points, 6 steps): 17 s on 16 vCPUs (AMD EPYC).", "r²SCAN+rVV10 single point with band energies, 2 runs (4 atoms, 338 k-points): 5 s (bands at 8 k-points) and 16 s (bands at 157 k-points) on 4 vCPUs (AMD EPYC).", "r²SCAN+rVV10 single point with band energies (4 atoms, 338 k-points, bands at 1,031 k-points): 13 s on 16 vCPUs (AMD EPYC).", "Together these used 14 vCPU-minutes."]}}